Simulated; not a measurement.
{"formula": "SrAu2Si2", "space_group": "I4/mmm", "property": "dilute substitutional solute", "of": {"solute": "Ca"}, "method": {"name": "r²SCAN supercell, relaxed in a fixed cell and corrected for its strain", "program": "dft", "known_error": "In pure non-magnetic metals, plain r²SCAN missed 22 measured heats of solution by 0.13 eV on average and up to 0.5, 32 changes of volume by 0.6 Å³ and up to 3.8, with transition metals' the worst, and 18 bindings with a vacancy by 0.07 eV and up to 0.2, and all three heats at saturation were 0.3 to 0.7 eV too high; no compound was checked."}, "notes": ["One atom of Ca took the place of one of Sr or Au or Si in a supercell of 50 atoms that repeats every 9.9 Å, and the atoms were relaxed in the fixed cell. Each of three unlike sites was calculated.", "The values leave out spin–orbit coupling."], "caution": "The crystal's structure or ground state is in some doubt; see the notes after the results.", "values": {"replaces": "Sr", "heat_of_solution_from_its_element_eV": -1.79, "chemical_potential_of_the_replaced_atom_for_that_heat_from_its_element_eV": -1.89, "heat_of_solution_at_saturation_eV": 0.09, "change_of_volume_Å3_per_solute_atom": -4.4}, "structure": {"cell": {"a": 4.429, "c": 10.126}, "sites": [["Sr", "2a", 0, 0, 0], ["Au", "4d", 0, 0.5, 0.25], ["Si", "4e", 0, 0, 0.3829]], "relaxed_in": "r²SCAN", "starting_structure": "a calculated one from the Materials Project"}, "ground_state": {"method": "r²SCAN", "program": "dft", "energy_above_hull_meV_per_atom": 7, "magnetic_order": "none"}, "notes_on_the_results": {"notes": ["Its heat of solution on Sr is −1.79 eV, counted from fcc Ca (space group Fm-3m), so dissolving it gives off heat. That is for the growth of the host that favours the solute most, with a chemical potential, counted from the element at 0 K, of −1.89 eV for Sr, in equilibrium with elemental Si, solid SrAu₃Si (structure by analogy) and solid Sr₂AuSi₃ from OQMD. The heat would be −0.21 eV on Au and 0.58 eV on Si, in the growth that favours each. At saturation the heat on Sr is 0.09 eV, with chemical potentials, counted from the elements at 0 K, of −1.87 eV for Ca and −1.89 eV for Sr, in equilibrium with solid Sr₂AuSi₃ from OQMD and solid Ca₂AuSi₃ (structure by analogy). That heat depends on how stable solid Sr₂AuSi₃ and solid Ca₂AuSi₃ really are, for which only a predicted structure was used. The higher the heat at saturation, the less dissolves.", "With the Ca on Sr, relaxing moves the nearest atoms: 10 Si by 0.01 Å inwards on average; 8 Au by 0.04 Å inwards on average. The Ca stays on the site, and as nearest neighbours has 8 Au at 3.31 to 3.34 Å and 10 Si at 3.33 to 3.89 Å. By the cell's stress and the host's bulk modulus, each atom of Ca would shrink the crystal by 4.4 Å³, or 22% of a mean atom's volume. This state has no moments, and no run started with one on the solute.", "On Au the Ca would change the volume by +15.2 Å³, and has 4 Si at 2.83 Å and 4 Au at 3.01 Å. On Si it would change the volume by +24.8 Å³, ends 0.54 Å off the site, and has 4 Au at 2.81 Å and 1 Si at 2.90 Å.", "No site between the atoms was calculated. Each cell was relaxed again after the Ca had been pushed 0.3 Å off its place, so that no symmetry could hold it. That gained no more than 0.02 eV. A lower form may still have been missed. Zero-point motion and the entropy of vibrations are left out.", "The remaining notes are on the crystal's structure and ground state.", "Learned potentials relaxed some other structures of this formula and put them higher, and DFT didn't calculate them, so one may still be lower."]}, "run_times": {"this_property": ["Choice of a supercell: 3 s on 16 vCPUs (AMD EPYC).", "r²SCAN single point, 6 runs: from 23 s (5 atoms, 1,500 k-points) to 3.4 min (50 atoms, 150 k-points) on 16 vCPUs (AMD EPYC), summing to 9.7 min.", "r²SCAN relaxation in a fixed cell, 9 runs (50 atoms, 18 k-points): from 25 s (4 steps) to 64 s (7 steps) on 16 vCPUs (AMD EPYC), summing to 7.0 min.", "Together these used 4.5 vCPU-hours.", "Its runs, timed or not, include those on the perfect crystal, but not any shared ones behind its elements' energies and its competing phases."]}}